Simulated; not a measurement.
{"formula": "Mg2RhGa3", "space_group": "P6_3/mmc", "property": "electric field gradients and quadrupole couplings", "method": {"name": "r²SCAN", "program": "dft", "known_error": "In our tests on 74 crystals, 83 quadrupole couplings of various elements lay typically 10% from the measured ones, and within 25% four times in five, though small ones can be far off."}, "notes": ["The gradients are for atoms at rest. Vzz is the tensor's principal value of largest size. A coupling is the size of eQVzz/h, for the isotope's tabulated quadrupole moment Q (Stone, IAEA, INDC(NDS)-0833, 2021)."], "caution": "Some of these results are doubtful; see the notes after them.", "structure": {"cell": {"a": 5.177, "c": 8.467}, "sites": [["Mg", "4f", "1/3", "2/3", 0.0536], ["Rh", "2a", 0, 0, 0], ["Ga", "6h", 0.8331, 0.6662, 0.25]], "relaxed_in": "r²SCAN", "starting_structure": "a calculated one from the Alexandria database"}, "values": {"sites": {"Mg": {"Vzz_1e21_V_per_m2": 0.77, "asymmetry": 0.0, "isotope": "25Mg", "quadrupole_coupling_size_MHz": 3.68, "highest_NQR_line_MHz": 1.11}, "Rh": {"Vzz_1e21_V_per_m2": -2.43, "asymmetry": 0.0}, "Ga": {"Vzz_1e21_V_per_m2": -6.83, "asymmetry": 0.61, "Vzz_axis": "along c", "isotope": "69Ga", "quadrupole_coupling_size_MHz": 28.3, "highest_NQR_line_MHz": 15.0}}}, "ground_state": {"method": "r²SCAN", "program": "dft", "energy_above_hull_meV_per_atom": 8, "magnetic_order": "none"}, "notes_on_the_results": {"notes": ["By Löwdin's projections, Ga's p orbital along the axis of Vzz holds 1.10 electrons, and the two across it 0.81 each on average. These counts move charge from anions to cations, so they compare only between sites with like neighbours, and to about 0.03 electron. In our tests such counts followed large changes of a gradient, but not always those of about 10%.", "At Mg and Rh, a coarser mesh of k-points may change the gradient by up to a quarter, or by 0.04 × 10²¹ V/m² where it is small."]}, "run_times": {"this_property": ["r²SCAN single point with electric field gradients (12 atoms, 1,152 k-points): 10 s on 16 vCPUs (AMD EPYC).", "r²SCAN single point with electric field gradients (12 atoms, 600 k-points): 19 s on 4 vCPUs (AMD EPYC).", "r²SCAN single point (12 atoms, 600 k-points): 25 s on 4 vCPUs (AMD EPYC).", "Together these used 5.6 vCPU-minutes."]}}